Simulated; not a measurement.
{"formula": "InTa3O9", "space_group": "P2_1/m", "property": "relaxed structure and formation energy", "method": {"name": "r²SCAN", "program": "dft", "known_error": "On oxides and halides in our tests, it missed measured formation enthalpies by 0.07 eV per atom and volumes by 1% on average. Its competing phases and elements may have used any of our builds. Put on one zero, their energies agreed within 0.13 meV per atom in nine of ten, but about one magnetic run in fifty ended in another state."}, "notes": ["A learned potential took the relaxation's first steps, and DFT finished it. No distortion of lower symmetry was looked for, except any that an order of spins or orbitals brings, so the crystal may be unstable against one.", "The values with spin–orbit coupling rest on a further run, with no atom moved. All the others leave it out.", "The hull is built from a list of measured and predicted phases of these elements, in the same method. Most of those were relaxed by a learned potential and then loosely by DFT, which in a few left the potential's cell as it was.", "In our tests the cohesive energies of 22 transition metals missed by 0.4 eV per atom on average, and a compound carries its elements' errors in proportion.", "A label such as Ta1 counts that element's sites, in the structure's order.", "The formation energy is relative to tetragonal In, bcc Ta and O₂ molecules.", "The relaxed crystal is itself among the listed phases, one from the Materials Project.", "In a wide-gap oxide of Ti, V, Nb, Ta, Mo or W, the gap in r²SCAN is typically 0 to 15% below the measured edge of absorption, by our tests."], "caution": "Some of these results are doubtful; see the notes after them.", "values": {"formation_energy_eV_per_atom": -2.824, "energy_above_hull_meV_per_atom": 55, "cohesive_energy_eV_per_atom": 6.81, "band_gap_eV": 3.49, "gap_is_direct": false, "least_direct_gap_eV": 3.57, "density_g_per_cm3": 8.49, "volume_Å3_per_atom": 12.06, "magnetic_order": "none", "formation_energy_with_spin_orbit_eV_per_atom": -2.82, "band_gap_with_spin_orbit_eV": 3.48, "least_direct_gap_with_spin_orbit_eV": 3.55, "dimensions_of_bonding": 3, "is_polar": false, "nearest_neighbours_Å": {"Ta–O": 1.83, "In–O": 2.18}, "neighbours": {"In": "8 O at 2.18 to 2.53 Å", "Ta1 and Ta2": "6 O at 1.83 to 2.18 Å [TaO₆ octahedron, uneven bonds, angles 78 to 102°]", "O1 and O6": "2 Ta at 1.83 to 1.98 Å (144° apart)", "O2 and O3": "2 Ta at 1.98 to 2.02 Å and 1 In at 2.18 to 2.27 Å", "O4": "2 Ta at 1.93 and 2.03 Å (128° apart) and 1 In at 2.45 Å", "O5": "2 Ta at 2.03 and 2.18 Å and 2 In at 2.19 and 2.53 Å"}, "shortest_distances_of_other_pairs_Å": {"Ta–Ta": 3.27, "In–Ta": 3.36, "In–In": 3.84}, "lowest_mixture_of_other_formulas": [{"formula": "Ta2O5", "space_group": "C2/c", "share_of_atoms": 0.538, "formation_energy_eV_per_atom": -3.09, "structure_is_by_analogy": true}, {"formula": "InTaO4", "space_group": "P2/c", "share_of_atoms": 0.462, "formation_energy_eV_per_atom": -2.632, "structure_is_from": "the Materials Project"}], "energy_above_that_mixture_meV_per_atom": 55}, "structure": {"cell": {"a": 5.126, "b": 7.393, "c": 8.279, "beta": 91.99}, "sites": [["In", "2e", 0.0268, 0.25, 0.4411], ["Ta", "2a", 0, 0, 0], ["Ta", "4f", 0.474, 0.0078, 0.6964], ["O", "2e", 0.1083, 0.25, 0.9766], ["O", "2e", 0.3244, 0.25, 0.6502], ["O", "2e", 0.3955, 0.25, 0.3177], ["O", "4f", 0.15, 0.5691, 0.7854], ["O", "4f", 0.2552, 0.5527, 0.4718], ["O", "4f", 0.3287, 0.5601, 0.1204]], "relaxed_in": "r²SCAN", "before_relaxation": {"source": "a calculated one from the Materials Project", "space_group": "P2_1/m", "cell": {"a": 5.197, "b": 7.491, "c": 8.372, "beta": 92.24}, "sites": [["In", "2e", 0.0286, 0.25, 0.4403], ["Ta", "2a", 0, 0, 0], ["Ta", "4f", 0.4707, 0.0066, 0.6948], ["O", "2e", 0.1001, 0.25, 0.9752], ["O", "2e", 0.3282, 0.25, 0.6506], ["O", "2e", 0.4009, 0.25, 0.3193], ["O", "4f", 0.1492, 0.5681, 0.7858], ["O", "4f", 0.2549, 0.5508, 0.4715], ["O", "4f", 0.3293, 0.555, 0.121]]}}, "notes_on_the_results": {"notes": ["Through its 8 O, In shares edges with 2 In and 6 Ta, and corners with 4 Ta. Through its 6 O, Ta1 shares corners with 2 In and 6 Ta (Ta–O–Ta 128 to 144°). Through its 6 O, Ta2 shares edges with 3 In and 1 Ta, and corners with 1 In and 4 Ta (Ta–O–Ta 128 to 144°).", "Learned potentials relaxed some other structures of this formula and put them higher, and DFT didn't calculate them, so one may still be lower. The nearest is in space group Pnma, and is estimated to lie about 35 meV per atom higher.", "No moments survive from a start with parallel spins.", "The band gap is indirect, from Γ to the zone-boundary point k = (0.5, 0, −0.5). The least direct gap lies at the zone-boundary point k = (0.5, 0, −0.5). Here k is in the reciprocal axes of the conventional cell."]}, "run_times": {"relaxation_and_ground_state": ["The learned potential PET-MAD, first guess at the structure, which DFT may not use (26 atoms): 15 s on 4 vCPUs (Intel Xeon).", "r²SCAN single point (26 atoms, 36 k-points, spin-polarised): 7 s on 16 vCPUs (Intel Xeon).", "r²SCAN single point (26 atoms, 144 k-points): 3 s on one H100 GPU.", "r²SCAN single point (26 atoms, 24 k-points): 16 s on 4 vCPUs (Intel Xeon Platinum 8175M).", "r²SCAN relaxation (26 atoms, 36 k-points, 6 steps): 3 s on one H100 GPU.", "r²SCAN single point with band energies (26 atoms, 36 k-points, bands at 100 k-points): 9 s on 16 vCPUs (AMD EPYC).", "r²SCAN single point with band energies, 2 runs (26 atoms, 36 k-points): 16 s (bands at 27 k-points) and 24 s (bands at 65 k-points) on 4 vCPUs.", "r²SCAN+SOC single point with band energies (26 atoms, 24 k-points, bands at 14 k-points): 17 s on 16 vCPUs (AMD EPYC).", "Together these used 14 vCPU-minutes and 6 s of an H100."]}}